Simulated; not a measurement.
{"formula": "Nb6Mo3Ru", "space_group": "P2_1/m", "property": "orbital make-up of the electronic states", "method": {"name": "r²SCAN, with Löwdin's projections of the states", "program": "our DFT code", "known_error": "In our tests on 61 crystals, our DFT code and VASP agreed within 0.05 eV on a centre and 1 point on a share nine times in ten, but another choice of orbitals often changes a share by 10 to 60% of itself, and typically moves a centre by 0.1 eV, or by 0.3 for an early metal's d and 0.7 for a metal's p."}, "notes": ["Our DFT code projects the states on free atoms' orbitals, made orthogonal by Löwdin's method, and our own script averages over energy, so counts and shares are approximate.", "A shell's centre is the mean energy of the middle 80% of its filled states, over all its element's atoms, and its marks are the means around their 10% and 90% points. Its count includes its share of the bonds, so a formally empty shell has one too.", "Energies are from the Fermi level, and states are counted down to −12 eV, or −17 for Nb 4d and Mo 4d. A shell may have gaps between its marks, so its centre is a mean and needn't be a level. Weight in a distant band can pull a mark far out, and the centre too.", "Densities of states are of both spins, and are converged to about 5%, except beside narrow peaks and in dips. Those at the Fermi level are averaged over about 0.1 eV, so beside a steep edge they take in its tail.", "The rest of the states lies in shells that aren't named, such as most elements' outer s, or in no orbital, as between the atoms. Most metals' empty p shells aren't projected on, so their neighbours' counts and shares take in part of that weight."], "structure": {"cell": {"a": 7.898, "b": 4.558, "c": 9.664, "beta": 105.91}, "sites": [["Nb", "2e", 0.0461, 0.25, 0.3985], ["Nb", "2e", 0.252, 0.25, 0.9971], ["Nb", "2e", 0.3505, 0.25, 0.2971], ["Nb", "2e", 0.4469, 0.25, 0.6025], ["Nb", "2e", 0.6512, 0.25, 0.1966], ["Nb", "2e", 0.8541, 0.25, 0.8047], ["Mo", "2e", 0.1519, 0.25, 0.7012], ["Mo", "2e", 0.7483, 0.25, 0.5006], ["Mo", "2e", 0.949, 0.25, 0.1001], ["Ru", "2e", 0.5495, 0.25, 0.9021]], "relaxed_in": "r²SCAN", "starting_structure": "a calculated one from the Alexandria database"}, "values": {"filled_shells": {"Nb 4d": {"electrons_per_atom": 4.2, "centre_eV": -2.17, "lower_mark_eV": -4.0, "upper_mark_eV": -0.6}, "Mo 4d": {"electrons_per_atom": 5.2, "centre_eV": -2.09, "lower_mark_eV": -3.8, "upper_mark_eV": -0.6}, "Ru 4d": {"electrons_per_atom": 7.2, "centre_eV": -2.9, "lower_mark_eV": -4.3, "upper_mark_eV": -1.2}}, "states_at_the_fermi_level_per_eV_per_atom": 0.58, "mean_states_per_eV_per_atom_in_ranges_from_the_fermi_level": {"−1.5 to 0 eV": 1.14, "−0.3 to 0 eV": 0.64, "0 to 0.3 eV": 0.55, "0 to 1.5 eV": 0.64}, "shares_at_the_fermi_level_percent": {"Nb 4d": 48, "Mo 4d": 27, "Ru 4d": 7, "the rest": 18}, "states_at_the_fermi_level_per_eV_per_atom_of_its_element": {"Nb 4d": 0.47, "Mo 4d": 0.53, "Ru 4d": 0.38}}, "ground_state": {"method": "r²SCAN", "program": "our DFT code", "energy_above_hull_meV_per_atom": 7, "magnetic_order": "none"}, "notes_on_the_results": {"notes": ["Within 1.5 eV of the Fermi level the density of states, per eV and atom and averaged over about 0.1 eV, is highest (1.48) at −0.95 eV. Within 1.5 eV of the Fermi level it is lowest (0.48) at +0.70 eV."]}, "run_times": {"this_property": ["Our DFT code, r²SCAN single point with density of states (20 atoms, 160 k-points, 945-point k-mesh for the density of states): 1.7 min on 16 vCPUs (AMD EPYC)."]}}